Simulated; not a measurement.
{"material": "amorphous SiO₂/largely crystalline HfO₂ with an oxide layer of 75% Nb and 25% Ge", "family": "dipole layers between amorphous silica and largely crystalline hafnia", "design": {"dopant": "Ge", "codopant": "Nb", "share": 75}, "added_cations_1e14_per_cm2": {"Ge": 1.81, "Nb": 5.44}, "method": "Learned potentials made this structure. NEP89 quenched the two films, and PET-MAD relaxed them, and then, with every mass set to 25 u, melted the middle of the stack at 5000 K, held it at 3200 K for 4.5 ps, cooled it to 1400 K in 9 ps and then to 100 K, and relaxed it. r²SCAN at 500 eV (PAW, Γ point, dipole correction) then relaxed it for up to 12 steps, towards 0.12 eV/Å. Atoms tagged 0 stayed where the potentials put them, and those tagged 2 moved as one body. The undoped stacks' and crystalline oxides' values were calculated beforehand in the DFT code, with the same PAW files. A threshold shift is the vacuum step of a blank, which is the same stack with a layer of HfO₂, less this stack's.", "check_against_measurements": "This method missed its check: for six elements, differences between mean shifts were 0.32 V off, where 0.25 was allowed and predicting no change gives 0.44. That supports a large change's direction, and not its size. The other quantities are unchecked. No measured shift was compared for Ge. No measured shift was compared for Nb.", "limits": "There is no silicon channel, gate metal or fixed charge, and the layer was put at the interface by hand. The potentials have no explicit long-range electrostatics. PET-MAD's energies favour large dipoles more than r²SCAN's do, so it probably exaggerates differences between layers. The slab's free faces can set its gap. The melt's height is fixed by an assumed volume for each oxide, which the added thickness mostly repeats.", "note": "This is one small glass. Its step scatters from glass to glass by 0.6 to 1.2 V, depending on the layer, so only the mean of many is a prediction. A state's shares are as the DFT code divides it among the atoms, and another division would give other shares.", "zero_of_the_shifts": "The blank only adds HfO₂ to HfO₂, which should shift nothing, yet its vacuum step lies 0.26 ± 0.05 V from that of the stack with no layer, for an unknown cause. So the zero of these shifts is unsure by about that much, and those from the blank were mostly more negative than the measured ones. This layer's mean shift is negative from the blank and positive from the stack with no layer, so the calculation doesn't show which way it moves a threshold.", "threshold_shift_of_all_cells_V": {"mean": -0.16, "standard_error": 0.061, "cells": 126, "mean_from_the_stack_with_no_layer": 0.1}, "r2SCAN": {"vacuum_step_hafnia_less_silica_eV": -1.59, "slab_gap_eV": 3.469, "highest_filled_state_shares": {"O": 0.95, "Si": 0.02, "Hf": 0.0, "Nb": 0.02, "Ge": 0.0}, "lowest_empty_state_shares": {"O": 0.32, "Si": 0.01, "Hf": 0.02, "Nb": 0.64, "Ge": 0.02}, "threshold_shift_V": -0.413, "largest_force_left_eV_per_angstrom": 0.112, "dopants": {"Ge": {"effective_coordination_number": 3.93, "oxygen_bond_angstrom": 1.748, "share_of_its_oxygens_on_Si": 0.12, "share_of_its_oxygens_on_Hf": 0.5}, "Nb": {"effective_coordination_number": 4.69, "oxygen_bond_angstrom": 1.917, "share_of_its_oxygens_on_Si": 0.4, "share_of_its_oxygens_on_Hf": 0.32}}, "Si_O_Si_bridges": 42, "oxygens_on_one_Si": 12, "O_O_bonds": 0}, "structure_from_the_learned_potentials": {"cell_angstrom": [10.5, 10.5, 31.0], "elements": "O O Si O Si Si Si O O O O Si O O O O O O O Si O Si O Si O Si Si O O Si O Si O O O O O Si O O Si O Si Si O O Si O O O O Si Si O O O Si O Si O O O O O O O O Si O Si Si O Hf O O Hf O Hf O O Hf O Hf O O O O O Hf Hf O O Hf O O O O Hf O O Hf O O O O O O O Hf Hf O O O O Hf O Hf O Hf Hf O O Hf Hf Hf O O Hf O O Hf O Hf O O O O Hf O Hf O O O O O O O O O O O Nb Nb Ge O Nb O O O Ge O Nb O Nb O O O O O Nb O", "tags": "011100011011011010010101011011011011110001000101111110110001100010011101221111111222212112211211212112111122122121222221122211212222211122112121111111111111111111111111111", "positions_angstrom": [[1.367, 3.552, 9.531], [1.124, 4.342, 12.038], [6.795, 5.008, 10.056], [5.162, 4.352, 12.932], [2.68, 0.043, 7.736], [1.785, 3.06, 8.034], [7.221, 2.867, 6.42], [6.686, 9.502, 19.924], [7.381, 1.489, 10.924], [1.906, 1.447, 7.968], [5.036, 8.5, 13.577], [3.762, 8.05, 12.707], [5.672, 4.278, 9.123], [5.356, 8.349, 16.6], [3.763, 6.457, 12.628], [3.459, 10.0, 9.082], [9.76, 3.938, 14.096], [0.466, 3.497, 7.109], [2.461, 7.602, 9.061], [1.799, 3.856, 17.036], [6.526, 1.433, 6.018], [0.962, 7.953, 13.703], [8.234, 2.994, 7.772], [7.616, 10.401, 10.916], [9.153, 5.465, 7.042], [4.57, 5.347, 11.805], [8.033, 2.678, 11.784], [6.089, 9.77, 7.252], [6.642, 9.718, 11.997], [6.182, 9.622, 13.515], [8.081, 5.749, 9.36], [0.096, 9.555, 11.353], [2.641, 2.274, 11.325], [5.876, 3.805, 6.632], [3.319, 0.637, 13.144], [0.072, 8.308, 12.396], [5.818, 5.969, 10.957], [2.156, 3.762, 10.922], [10.291, 7.312, 8.355], [7.688, 7.738, 7.83], [4.943, 3.433, 7.943], [1.121, 2.162, 13.47], [8.811, 6.591, 8.163], [9.366, 3.856, 6.889], [3.839, 0.305, 6.588], [3.818, 8.593, 11.198], [5.399, 0.698, 6.984], [3.479, 4.675, 10.805], [9.121, 10.152, 11.374], [7.233, 4.6, 14.775], [2.437, 8.556, 13.425], [0.164, 3.342, 12.886], [8.317, 3.385, 14.614], [5.242, 8.067, 9.042], [7.469, 4.015, 11.122], [8.442, 4.301, 18.184], [3.756, 8.474, 9.614], [8.5, 3.417, 5.5], [6.584, 8.789, 8.42], [5.628, 0.49, 14.162], [1.064, 6.359, 14.019], [1.533, 9.385, 7.439], [3.312, 3.668, 7.733], [7.314, 9.8, 9.468], [4.252, 2.657, 14.656], [0.505, 9.265, 9.832], [5.182, 1.82, 8.175], [2.044, 1.29, 12.448], [9.652, 2.699, 11.771], [4.149, 1.069, 14.441], [1.046, 8.33, 8.618], [1.151, 0.134, 11.839], [8.45, 9.591, 23.966], [4.952, 0.526, 25.493], [8.397, 9.454, 17.852], [1.622, 0.048, 20.204], [9.922, 8.874, 19.643], [4.76, 5.299, 19.967], [1.388, 6.747, 21.631], [3.293, 9.281, 19.995], [10.218, 2.443, 21.474], [10.198, 5.459, 23.684], [1.446, 4.34, 23.97], [3.2, 0.203, 23.681], [3.199, 5.45, 23.675], [8.393, 6.71, 21.651], [10.2, 0.208, 23.673], [8.526, 3.975, 21.808], [1.493, 5.282, 20.124], [6.7, 6.926, 25.066], [1.448, 0.525, 25.494], [2.812, 7.311, 16.668], [4.947, 0.082, 20.103], [1.446, 2.967, 25.444], [4.669, 5.765, 15.404], [3.156, 1.351, 19.765], [4.945, 2.968, 25.448], [8.481, 5.156, 20.132], [3.198, 2.924, 23.488], [8.529, 9.33, 21.77], [6.625, 2.761, 21.328], [8.447, 5.779, 25.5], [4.998, 9.287, 21.86], [10.294, 3.662, 19.804], [1.372, 9.24, 21.77], [1.397, 4.017, 21.802], [10.199, 8.182, 23.487], [6.699, 8.18, 23.483], [6.804, 8.055, 21.376], [10.2, 6.929, 25.072], [4.949, 5.777, 25.489], [10.287, 6.7, 17.138], [10.2, 2.932, 23.486], [8.264, 1.523, 21.293], [3.2, 6.924, 25.063], [3.199, 8.176, 23.479], [10.201, 1.675, 25.068], [6.701, 0.207, 23.676], [6.7, 1.673, 25.071], [3.219, 2.686, 21.41], [6.401, 1.701, 19.337], [8.451, 0.525, 25.494], [1.449, 9.59, 23.965], [3.2, 1.673, 25.072], [10.154, 7.802, 21.426], [7.665, 6.942, 19.285], [8.449, 8.22, 25.439], [3.227, 7.877, 21.379], [4.949, 8.218, 25.437], [8.451, 2.967, 25.441], [4.949, 4.336, 23.969], [6.7, 5.455, 23.678], [8.45, 4.342, 23.971], [4.878, 4.063, 21.854], [5.17, 6.83, 21.23], [5.094, 5.938, 18.119], [1.452, 8.219, 25.438], [4.951, 9.59, 23.965], [4.995, 1.528, 21.547], [8.52, 0.052, 19.821], [1.452, 5.778, 25.495], [10.33, 0.9, 20.123], [6.694, 2.928, 23.49], [1.563, 1.486, 21.73], [3.351, 0.438, 15.696], [7.92, 7.404, 16.642], [3.029, 2.833, 17.277], [1.593, 0.039, 18.109], [8.765, 1.61, 18.342], [7.386, 9.178, 14.529], [8.359, 2.597, 16.012], [5.39, 4.183, 14.824], [6.968, 2.099, 17.434], [9.685, 3.099, 18.146], [5.81, 3.285, 16.642], [3.071, 0.918, 17.501], [7.662, 2.518, 13.374], [1.83, 4.702, 15.66], [10.165, 6.362, 19.746], [4.483, 6.835, 16.809], [1.58, 5.054, 18.088], [9.068, 7.627, 18.249], [3.077, 6.528, 19.876], [7.076, 9.018, 16.38], [0.586, 8.351, 15.23], [4.605, 0.134, 18.083], [6.605, 4.357, 20.044], [3.192, 4.011, 19.911], [6.701, 0.485, 16.664], [1.234, 6.559, 15.964], [0.497, 2.853, 17.074]]}, "structure_after_r2SCAN": {"cell_angstrom": [10.5, 10.5, 31.0], "elements": "O O Si O Si Si Si O O O O Si O O O O O O O Si O Si O Si O Si Si O O Si O Si O O O O O Si O O Si O Si Si O O Si O O O O Si Si O O O Si O Si O O O O O O O O Si O Si Si O Hf O O Hf O Hf O O Hf O Hf O O O O O Hf Hf O O Hf O O O O Hf O O Hf O O O O O O O Hf Hf O O O O Hf O Hf O Hf Hf O O Hf Hf Hf O O Hf O O Hf O Hf O O O O Hf O Hf O O O O O O O O O O O Nb Nb Ge O Nb O O O Ge O Nb O Nb O O O O O Nb O", "tags": "011100011011011010010101011011011011110001000101111110110001100010011101221111111222212112211211212112111122122121222221122211212222211122112121111111111111111111111111111", "positions_angstrom": [[1.367, 3.552, 9.531], [1.112, 4.264, 12.086], [6.807, 4.978, 10.07], [5.179, 4.325, 13.036], [2.68, 0.043, 7.736], [1.785, 3.06, 8.034], [7.221, 2.867, 6.42], [6.708, 9.393, 20.131], [7.404, 1.429, 10.982], [1.906, 1.447, 7.968], [5.023, 8.434, 13.602], [3.764, 7.995, 12.705], [5.672, 4.278, 9.123], [5.394, 8.202, 16.73], [3.754, 6.403, 12.61], [3.459, 10.0, 9.082], [9.739, 3.861, 14.184], [0.466, 3.497, 7.109], [2.461, 7.602, 9.061], [1.766, 3.76, 17.221], [6.526, 1.433, 6.018], [0.98, 7.804, 13.679], [8.234, 2.994, 7.772], [7.601, 10.337, 10.958], [9.153, 5.465, 7.042], [4.582, 5.259, 11.86], [8.022, 2.638, 11.835], [6.089, 9.77, 7.252], [6.632, 9.687, 12.069], [6.17, 9.559, 13.594], [8.081, 5.749, 9.36], [0.079, 9.442, 11.375], [2.513, 2.14, 11.332], [5.876, 3.805, 6.632], [3.275, 0.585, 13.233], [0.105, 8.129, 12.349], [5.818, 5.899, 11.002], [2.128, 3.667, 10.958], [10.291, 7.312, 8.355], [7.688, 7.738, 7.83], [4.943, 3.433, 7.943], [1.095, 2.1, 13.548], [8.811, 6.591, 8.163], [9.366, 3.856, 6.889], [3.839, 0.305, 6.588], [3.819, 8.573, 11.203], [5.399, 0.698, 6.984], [3.504, 4.511, 10.896], [9.089, 9.995, 11.412], [7.215, 4.504, 14.919], [2.434, 8.471, 13.439], [0.148, 3.286, 12.961], [8.297, 3.294, 14.706], [5.242, 8.067, 9.042], [7.482, 3.964, 11.12], [8.488, 4.29, 18.334], [3.756, 8.474, 9.614], [8.5, 3.417, 5.5], [6.584, 8.789, 8.42], [5.595, 0.419, 14.248], [1.147, 6.232, 14.062], [1.533, 9.385, 7.439], [3.312, 3.668, 7.733], [7.314, 9.8, 9.468], [4.207, 2.595, 14.72], [0.505, 9.265, 9.832], [5.182, 1.82, 8.175], [1.984, 1.197, 12.526], [9.64, 2.646, 11.844], [4.113, 0.999, 14.533], [1.046, 8.33, 8.618], [1.08, 0.014, 11.984], [8.466, 9.4, 24.167], [4.968, 0.336, 25.694], [8.398, 9.316, 18.014], [1.627, -0.094, 20.376], [9.923, 8.753, 19.819], [4.773, 5.161, 20.15], [1.395, 6.599, 21.844], [3.301, 9.137, 20.188], [10.223, 2.291, 21.667], [10.213, 5.268, 23.886], [1.461, 4.149, 24.171], [3.216, 0.012, 23.883], [3.214, 5.26, 23.876], [8.405, 6.556, 21.847], [10.216, 0.017, 23.875], [8.541, 3.82, 22.006], [1.506, 5.135, 20.344], [6.716, 6.736, 25.268], [1.464, 0.334, 25.696], [2.806, 7.226, 16.801], [4.949, -0.066, 20.26], [1.461, 2.776, 25.645], [4.631, 5.658, 15.55], [3.161, 1.21, 19.937], [4.96, 2.778, 25.649], [8.487, 5.035, 20.345], [3.213, 2.734, 23.689], [8.55, 9.167, 21.974], [6.628, 2.612, 21.501], [8.463, 5.588, 25.702], [5.005, 9.126, 22.048], [10.262, 3.518, 20.002], [1.379, 9.092, 21.954], [1.389, 3.843, 22.0], [10.214, 7.991, 23.688], [6.714, 7.989, 23.685], [6.825, 7.92, 21.57], [10.215, 6.738, 25.274], [4.965, 5.586, 25.69], [10.398, 6.686, 17.314], [10.216, 2.741, 23.688], [8.259, 1.375, 21.45], [3.216, 6.733, 25.264], [3.215, 7.985, 23.68], [10.216, 1.484, 25.269], [6.716, 0.017, 23.878], [6.716, 1.482, 25.273], [3.235, 2.52, 21.6], [6.38, 1.591, 19.461], [8.466, 0.334, 25.695], [1.465, 9.399, 24.167], [3.215, 1.483, 25.273], [10.171, 7.665, 21.613], [7.676, 6.846, 19.483], [8.464, 8.03, 25.641], [3.247, 7.733, 21.577], [4.964, 8.028, 25.638], [8.467, 2.776, 25.643], [4.964, 4.145, 24.17], [6.716, 5.264, 23.879], [8.465, 4.151, 24.173], [4.902, 3.898, 22.049], [5.202, 6.681, 21.41], [5.055, 5.825, 18.286], [1.467, 8.028, 25.64], [4.966, 9.399, 24.167], [5.014, 1.365, 21.716], [8.535, -0.069, 19.963], [1.467, 5.587, 25.697], [10.334, 0.769, 20.298], [6.71, 2.738, 23.692], [1.574, 1.323, 21.91], [3.358, 0.375, 15.821], [7.974, 7.274, 16.788], [2.998, 2.722, 17.427], [1.614, -0.091, 18.273], [8.746, 1.539, 18.497], [7.35, 9.08, 14.627], [8.325, 2.473, 16.095], [5.37, 4.091, 14.928], [6.961, 1.957, 17.536], [9.672, 3.031, 18.325], [5.789, 3.118, 16.723], [3.075, 0.799, 17.649], [7.632, 2.489, 13.426], [1.773, 4.647, 15.863], [10.174, 6.238, 19.944], [4.472, 6.716, 16.961], [1.562, 4.863, 18.356], [9.088, 7.494, 18.43], [3.089, 6.38, 20.097], [7.111, 8.877, 16.495], [0.54, 8.229, 15.194], [4.588, -0.021, 18.238], [6.625, 4.225, 20.228], [3.217, 3.869, 20.134], [6.701, 0.326, 16.802], [1.238, 6.53, 16.013], [0.462, 2.754, 17.235]]}, "run_times": ["melt and quench of 2 cells with the learned potential PET-MAD, 64 runs (171 atoms): 3,231 to 6,951 s each on 4 vCPUs (AMD EPYC).", "r²SCAN relaxation, 127 runs (171 atoms): 97 to 907 s each on 16 vCPUs (AMD EPYC, Intel Xeon).", "HSE06 single point, 4 runs (171 atoms): 388 to 1,281 s each on 16 vCPUs (AMD EPYC, Intel Xeon)."]}